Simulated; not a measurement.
{"film": "amorphous Ga₂O₃", "defect": "one H in an oxygen vacancy", "method": "Plane-wave PAW DFT in VASP 6.6.1, with the potentials In_d, Ga_d_GW, Zn, O and H, at 450 eV, in a periodic amorphous cell of about 72 metal atoms, made self-consistent at the one k-point (¼, ¼, ¼). Each run begins with a rough one in PBEsol, which in a charged cell gives a BRMIX warning, as it starts from neutral atoms. Every run is a single point at a structure that r²SCAN relaxed in our DFT code, in a cell that a learned potential had quenched. A defect's structure is a minimum from a search about one site. It needn't be the lowest there, nor its charge the stable one. The cell has one defect for about 100 O, and a uniform background cancels any charge. Its O are matched to the perfect film's by the least movement, which also names any vacant site, and a distance from the defect is from the nearest of that site and its H. r²SCAN and LAK are meta-GGAs, and HSE06 is a screened hybrid. A quadrupole coupling, as NMR sees it, is C_Q = eQV_zz/h, where V_zz is the largest principal value in size of the electric field gradient at the nucleus, with the atoms at rest and no spin. η is that tensor's asymmetry, from 0 to 1, and near 1 the sign of C_Q means little. Q is 2.85783 for ²H, −25.58 for ¹⁷O, 772 for ¹¹⁵In, 107 for ⁷¹Ga and 122 for ⁶⁷Zn, in mb (Pyykkö, Mol. Phys. 116, 1328, 2018), the last good to 8%. The cores are frozen, so their polarisation is left out. The atoms described are any H, any hydroxyl's O, the nearest metal to any H on metal and, where electrons are trapped, the nearby metal or pair of metals whose spheres gain most s electrons in r²SCAN. Beside an H, those must also match the metals that hold the electrons in our DFT code. If that leaves no O or no metal, the most changed one is added, which is that within 4 Å whose 1s level the defect moves most, up or down. In, Ga and Zn count as bonded to O within 2.65, 2.35 and 2.5 Å, and to H within 2.45, 2.2 and 2.25, and H to O within 1.3.", "film's_making": "The film is modelled by 8 cubic, periodic and stoichiometric cells of 180 atoms, with no surface and no hydrogen of their own. A learned potential cooled each from a melt, at 10 K/ps from 1,900 to 700 K, at no pressure. r²SCAN relaxed the cells to zero pressure, though a cube keeps a shear stress of about 1 GPa, and aged them: it put a vacancy (neutral, and +2) or a proton at each O, or a hydride beside each metal atom, relaxed, undid that and relaxed again, and kept any form that was over 0.04 eV lower with no O–O or metal–metal bond. A wider search can still find lower ones. A sputtered or ALD film isn't made so, and its structure may differ.", "known_errors": "Against PySCF's r²SCAN with all electrons in 11 small molecules, the gradients at In, Ga and Zn were on average 10 to 12% too small with the usual potentials, and 2 to 4% with semicore ones, which free the next s and p shells. With either they were about 4% too small at O, and 3% too large at H. In four cells of amorphous InGaZnO₄, semicore potentials raised In's by 10%, Ga's by 9% and Zn's by 4%. No value here is corrected for that. In five defects' cells with the usual potentials, a cutoff of 600 eV or four k-points moved an element's in r²SCAN by under 1% on average. No larger cell was tried, and no second code has repeated a film.", "lab_check": "Against seven measured couplings of Zn, Ga and O in crystalline oxides and hydroxides, r²SCAN's median miss was 20%, which misses our bar of 15%, LAK's 20% and HSE06's 18%. r²SCAN's were 20 to 26% too small at three Ga, 43% at the one Zn, and up to 17% too large at three O. With semicore potentials, which we tried afterwards, its median miss was 18%. We found none at In or H, or in a film.", "series": "Quadrupole couplings: single H atoms in oxygen vacancies in amorphous Ga₂O₃", "cell": {"name": "cell 1, site 178", "atoms_with_no_defect": "Ga72 O108", "side_Å": 12.95, "film's_density_g/cm³": 5.26}, "charge": "−1", "hydrogen_is": "H on metal", "metals_about_the_vacant_site_in_the_perfect_film": "Ga3", "atoms_within_4_Å_of_the_defect_or_described_below,_by_their_numbers_in_this_cell,_xyz_in_Å": "the vacant site: -0.37 0.91 -1.19; H 179: 0.00 0.00 0.00; Ga 6: -0.24 -0.35 -2.00; Ga 58: 1.05 1.03 0.50; Ga 31: -1.70 1.62 -2.02; O 94: 2.55 0.04 -0.02; O 177: -1.13 1.87 1.32; O 173: -0.89 3.31 -2.08; O 157: -0.71 -2.07 -1.49; O 116: 1.07 2.86 -0.08; O 114: 1.30 1.07 2.35; O 140: -3.08 1.99 -0.82; Ga 17: 0.99 3.40 -1.97; O 95: 1.42 -1.31 -2.25; O 137: -0.12 0.08 -4.06; O 141: 2.11 2.06 -2.90; O 170: -2.84 0.86 -3.40; Ga 40: -2.50 2.82 0.73; Ga 12: 3.02 -0.86 -1.59; Ga 35: -0.18 2.08 2.85; Ga 49: 0.90 -3.10 -1.64; Ga 0: 1.45 1.09 -4.36; Ga 39: -2.17 -2.96 -0.98; O 139: -2.71 -2.56 0.78; O 136: -3.46 -1.42 -1.32", "about_this_form": ["Its H is bonded as at charge +1, and metals nearby trap the two further electrons. Except in Ga-rich films with no In, such forms nearly always lie over their site's form at +1 in HSE06, even with the Fermi level at the conduction edge.", "The film doesn't go back once this defect is undone, so its changes include a lasting rearrangement."], "nuclei": [{"nucleus": "²H of atom 179", "is": "an H on metal", "neighbours_(and_how_many_O_each_metal_has)": "Ga at 1.56 Å (3 O), Ga at 2.04 Å (3 O); nearest O at 2.55 and 2.56 Å", "C_Q_MHz": {"r²SCAN": 0.08, "LAK": 0.083, "HSE06": 0.081}, "η": {"r²SCAN": 0.17, "LAK": 0.16, "HSE06": 0.18}}, {"nucleus": "¹⁷O of atom 177", "is": "the most changed O within 4 Å", "neighbours_(and_how_many_O_each_metal_has)": "Ga at 1.76 Å (4 O), Ga at 1.81 Å (4 O)", "from_the_defect_Å": 2.56, "in_the_perfect_film": "Ga at 1.80 Å (4 O), Ga at 1.88 Å (5 O), Ga at 2.02 Å (5 O)", "moved_from_there_Å": 0.08, "in_the_perfect_film_in_r²SCAN": {"C_Q_MHz": 5.29, "η": 0.92}, "C_Q_MHz": {"r²SCAN": -5.42, "LAK": -5.09, "HSE06": -5.61}, "η": {"r²SCAN": 0.75, "LAK": 0.72, "HSE06": 0.74}}, {"nucleus": "⁷¹Ga of atom 58", "is": "the nearest metal to an H on metal", "neighbours": "O at 1.87, 1.87 and 1.92 Å; H at 1.56 Å; nearest metal Ga at 2.85 Å", "from_the_defect_Å": 1.56, "in_the_perfect_film": "O at 1.89, 1.92, 1.93, 1.94 and 2.02 Å; nearest metal Ga at 2.79 Å", "moved_from_there_Å": 0.53, "in_the_perfect_film_in_r²SCAN": {"C_Q_MHz": 18.4, "η": 0.07}, "C_Q_MHz": {"r²SCAN": -22.2, "LAK": -22.2, "HSE06": -22.7}, "η": {"r²SCAN": 0.51, "LAK": 0.49, "HSE06": 0.49}}, {"nucleus": "⁷¹Ga of atom 6", "is": "a metal with a share of the trapped electrons", "neighbours": "O at 1.86, 1.93 and 2.11 Å; H at 2.04 Å; nearest metal Ga at 2.44 Å", "from_the_defect_Å": 1.5, "in_the_perfect_film": "O at 1.85, 1.88, 1.90, 2.00 and 2.02 Å; nearest metal Ga at 2.77 Å", "moved_from_there_Å": 0.88, "s_electrons_gained_in_r²SCAN": 0.17, "in_the_perfect_film_in_r²SCAN": {"C_Q_MHz": -24.3, "η": 0.28}, "C_Q_MHz": {"r²SCAN": -39.0, "LAK": -40.5, "HSE06": -40.7}, "η": {"r²SCAN": 0.58, "LAK": 0.56, "HSE06": 0.58}}, {"nucleus": "⁷¹Ga of atom 31", "is": "a metal with a share of the trapped electrons", "neighbours": "O at 1.87, 1.88 and 1.95 Å; nearest metal Ga at 2.44 Å", "from_the_defect_Å": 1.71, "in_the_perfect_film": "O at 1.83, 1.84, 1.85 and 1.87 Å; nearest metal Ga at 3.07 Å", "moved_from_there_Å": 0.23, "s_electrons_gained_in_r²SCAN": 0.1, "in_the_perfect_film_in_r²SCAN": {"C_Q_MHz": -13.7, "η": 0.61}, "C_Q_MHz": {"r²SCAN": 22.8, "LAK": 23.4, "HSE06": 23.6}, "η": {"r²SCAN": 0.83, "LAK": 0.9, "HSE06": 0.84}}], "other_atoms_within_4_Å": {"columns": "the atom (and its neighbours), its distance from the defect in Å, C_Q in MHz in the perfect film in r²SCAN, the same here in r²SCAN, LAK and HSE06, and η here in r²SCAN", "rows": ["O 94 (Ga3) 2.55 5.54 6.18 5.84 6.33 0.37", "O 173 (Ga3) 2.61 5.43 5.40 5.07 5.57 0.20", "O 157 (Ga3) 2.65 5.07 4.98 4.55 5.20 0.52", "O 116 (Ga3) 2.67 6.58 7.21 6.80 7.38 0.52", "O 114 (Ga3) 2.89 4.61 4.83 4.46 5.03 0.64", "O 140 (Ga3) 2.94 5.59 5.59 5.22 5.80 0.56", "Ga 17 (5 O) 2.94 18.5 15.9 15.8 16.2 0.15", "O 95 (Ga3) 2.97 4.42 4.82 4.54 4.97 0.19", "O 137 (Ga3) 2.99 4.33 3.43 3.28 3.53 0.41", "O 141 (Ga3) 3.22 6.34 6.09 5.79 6.22 0.12", "O 170 (Ga3) 3.32 6.40 5.75 5.40 5.96 0.47", "Ga 40 (4 O) 3.45 -17.2 -22.5 -22.6 -23.6 0.12", "Ga 12 (4 O, was 5 O) 3.52 -9.0 17.7 17.7 18.3 0.70", "Ga 35 (4 O, was 5 O) 3.53 -11.2 -11.1 -11.2 -11.5 0.64", "Ga 49 (5 O, was 4 O) 3.62 21.2 -9.1 -9.1 -9.2 0.92", "Ga 0 (4 O) 3.66 13.0 -11.5 -11.5 -11.8 0.67", "Ga 39 (5 O) 3.80 -10.5 17.0 17.1 17.3 0.57", "O 139 (Ga3) 3.81 3.67 3.94 3.65 4.07 0.49", "O 136 (Ga3) 3.87 5.26 5.16 4.81 5.35 0.60"]}, "run_times": ["r²SCAN ground state, with core levels and field gradients, in VASP, 2 runs (180 atoms): 492 to 553 s each on 16 vCPUs (AMD EPYC, Intel Xeon).", "LAK ground state, with core levels and field gradients, in VASP (180 atoms): 868 s on 16 vCPUs (AMD EPYC).", "HSE06 ground state, with core levels and field gradients, in VASP (180 atoms): 3,667 s on 16 vCPUs (AMD EPYC)."]}